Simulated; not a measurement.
{"property": "core-level binding energies and their shifts (XPS)", "surface": "α-cristobalite SiO₂(101) with 4.9 single silanols per nm²", "species": "What this step leaves on the surface.", "step": "β-hydride elimination, on α-cristobalite SiO₂(101) with 4.9 single silanols per nm²: first Sn(NMe₂)₄ binds at O–H and loses NMe₂ as HNMe₂; and in this step the grafted group's NMe₂ gives a hydrogen to the central atom and leaves", "equation": "O–Sn(NMe₂)₃* → O–SnH(NMe₂)₂* + MeN=CH₂", "notation": "A star marks what is bound to the surface. The atoms before a grafted atom count the surface's hydrogens that its ligands have taken, and it may be bonded to more. NMe₂ is dimethylamido.", "molecules": ["Sn(NMe₂)₄, tetrakis(dimethylamido)tin (TDMASn)"], "structure_from": "r²SCAN+rVV10 in our DFT code relaxed it, after a search with a learned potential. In that functional the step's energy is +1.37 eV, where a negative one is downhill. That doesn't show that the step occurs, and the product may have lower forms.", "series": ["Core levels after a step on several surfaces: first Sn(NMe₂)₄ binds at X–H and loses NMe₂ as HNMe₂; and in this step the grafted group's NMe₂ gives a hydrogen to the central atom and leaves, changing the surface", "Core levels after a step on α-cristobalite SiO₂(101) with 4.9 single silanols per nm²: first M(NMe₂)₄ binds at O–H and loses NMe₂ as HNMe₂; and in this step the grafted group's NMe₂ gives a hydrogen to the central atom and leaves, changing the central atom M", "Core levels after a step on α-cristobalite SiO₂(101) with 4.9 single silanols per nm²: first SnL₄ binds at O–H and loses L as HL; and in this step the grafted group's L gives a hydrogen to the central atom and leaves, changing the ligand L", "Core levels after a step on α-cristobalite SiO₂(101) with 4.9 single silanols per nm²: first a precursor of Sn binds at O–H and loses NMe₂ as HNMe₂; and in this step the grafted group's NMe₂ gives a hydrogen to the central atom and leaves, changing the rest of the precursor"], "slab": "The slab was cut from the bulk crystal, with two sheets of tetrahedra. Its lowest layers are held at the bulk's places, and their cut bonds are capped with H. Its top was annealed with the learned potential PET-MAD-S 1.6, and r²SCAN+rVV10 then chose among several forms. Here its cell has 64 O, 32 Si, 28 H, Sn, 4 C and 2 N in all, on 1.63 nm², which makes 0.61 of the added species per nm².", "definition": "A binding energy is the energy that takes one electron out of that atom's core shell, with the other electrons relaxed and the nuclei held, as in the main line of an X-ray photoelectron spectrum (XPS). It counts from the clean face's vacuum level, with the substrate's own lines held where they are on the clean face, as spectra are aligned in practice. A measured spectrum counts from the sample's Fermi level, and so lies several eV lower, so it's the distances between the lines here, the substrate's included, that compare with one. A shift is this line less the other, so that a positive one is a higher binding energy. Its initial-state part is the change in the depth of the shell's Kohn–Sham level without a hole, and its final-state part is the rest, which is negative where the hole is better screened. Satellites, multiplets and vibrations are left out.", "method": "Plane-wave PAW DFT in VASP 6.6.1, in r²SCAN, HSE06 and PBEsol, all on that one structure, with a cutoff of 450 eV, real-space projectors, Gaussian smearing of 0.05 eV, the Γ point, and the Coulomb kernel cut off across the vacuum. The PAW files are O, Si_GW, H, Sn_d, C and N_GW. Each energy is the difference of two self-consistent total energies, with and without the hole (ΔSCF). The hole is spherical and has no spin, and the rest of the core is frozen. The runs have no spin. The electron leaves the slab. Our own classical correction turns the thin slab, with a hole in every cell, into a thick solid with one hole. It treats the hole as a charge in a layered dielectric (after Komsa and Pasquarello, Phys. Rev. Lett. 110, 095505, 2013), whose permittivity is the slab's own answer to a field in r²SCAN. With a hole the bands' fillings are held, with few or no empty bands, so VASP's warnings of too few bands and of their order are expected. The energy is minimised until a step gains under 3 meV, or for at most 16 steps (twice, if those still gain over 30), in PBEsol from the ground state's orbitals, and then in each other functional from the last one's. That aims at the state which grows out of the ground state, though where the hole pulls an empty level down, electrons can drift into it. Charges are Bader's, from critic2, and count the hole's own. They're only a rough guide to a shift, since a hole makes its atom's basin swell, and the border between two atoms of one element moves easily. So a species' gain of Bader electrons overstates what the hole draws from the slab, most of all where its atom is bonded to the surface. A bond here is a distance within about 0.4 Å of the sum of two covalent radii.", "scale": "The calculation gives only differences, so each functional is made to match one measured line of each element, which no shift depends on: Sn 3d5/2 at 484.9 eV from the Fermi level in white tin (as given by the X-Ray Data Booklet), with HSE06 made to match r²SCAN on SnMe4 gas instead; N 1s at 405.52 eV in NH3 gas (as given by Jana and Herbert, 2023); C 1s at 290.84 eV in CH4 gas (as given by Wang and Chong, 2025); O 1s at 539.9 eV in H2O gas (as given by Ozaki et al., 2016); Si 2p3/2 at 107.1 eV in SiH4 gas (our estimate from the 107.3 eV that Ozaki et al., 2016 give for Si 2p, which we take for the doublet's centre). ", "known_errors": "Our lab check was on OH, water and small molecules on oxides, half of them on TiO₂. r²SCAN missed 14 measured shifts between two lines of one element in one sample by 0.30 eV on average, or 11% of their mean size (HSE06 by 0.31 eV and PBEsol by 0.29 eV), and by 1.1 at most, and had the right sign in 14 of the 14 of 0.2 eV or more. It missed 4 distances between lines of unlike elements by 0.34 eV on average, or 0.16% (HSE06 by 0.26 eV and PBEsol by 0.53 eV), and by 0.5 at most. That met our own marks. It had no case like this one, with such a species on this sort of substrate, so these values' errors may be larger. The scale of Sn is set in a metallic crystal, and carries over to other materials less well. On such scales r²SCAN's binding energies of gases were off from measurements by -0.1 to +0.1 eV for Sn, -1.2 to -0.3 eV for Ti, -1.1 to -0.3 eV for Cr, +0.3 to +0.4 eV for Fe and +0.2 to +0.9 eV for Co (at most 0.3%), and no other element was tested. A distance between such a line and another element's has that error too, and shifts between like compounds should be surer. On the molecules by which we chose the PAW files, r²SCAN's shifts differed on average from those of all-electron PySCF, whose whole core relaxes, by 0.03 eV for Sn (1%; 5 molecules; 0.17 eV in the final-state part alone), 0.04 eV for N (1%; 8 molecules; 0.02 eV in the final-state part alone), 0.05 eV for C (1%; 10 molecules; 0.03 eV in the final-state part alone), 0.03 eV for O (2%; 8 molecules; 0.05 eV in the final-state part alone) and 0.18 eV for Si (7%; 6 molecules; 0.11 eV in the final-state part alone). In tests on a few insulators and semiconductors, a line moved by 0.03 eV on average and 0.16 at most with the holes twice as far apart, at the same coverage (21 holes, in PBEsol); by 0.03 eV on average and 0.10 at most with a thicker slab (9 holes, in PBEsol); by 0.01 eV on average and 0.08 at most with a finer k-mesh (15 holes, in PBEsol); by 0.03 eV on average and 0.13 at most with a cutoff of 600 eV and exact projectors (9 holes, in r²SCAN). Between our thin slabs of one compound, the distance of the substrate's own lines from each other varies by up to about 0.4 eV (0.7 in SrTiO₃). No shift of a surface species from a free molecule was checked against measurements, and such a one also has the error of the face's vacuum level. The lines are for this coverage, and include the field of the species in the other cells. In three PBEsol tests outside metals, a quarter of the coverage moved a line by 0.14 to 0.37 eV, or 14 to 27% of the species' change to the vacuum level. A line also depends on its structure: bonds 0.02 Å shorter moved one molecule's Hf 4f by 0.22 eV.", "doubts_on_the_structure": ["Each line's atom is described by its bonds in the structure that was used."], "substrate": {"about": "Its own lines are of a hole on one atom near the clean slab's middle, which is only 4 Å under its outermost atoms, moved by their initial-state shifts to the mean of that element's atoms there.", "binding_energy_eV": {"Si 2p3/2": {"r²SCAN": 108.64, "HSE06": 108.69, "PBEsol": 108.4}, "O 1s": {"r²SCAN": 537.97, "HSE06": 537.95, "PBEsol": 537.94}}, "electronic_permittivity_in_the_slab's_middle_in_r²SCAN": 2.2, "change_of_the_vacuum_level_from_the_clean_face's_in_r²SCAN_eV": -1.02}, "lines": [{"line": "Sn 3d5/2", "atom": "Sn1", "which_is": "Sn in C4H13N2Sn, bonded to H and 2 N, and to O of the surface", "atoms_like_it_with_itself": 1, "bond_lengths_ang": {"H": [1.71], "N": [2.04, 2.05], "surface O": [1.95]}, "height_over_the_clean_face's_outermost_heavy_atom_ang": 1.5, "binding_energy_eV": {"r²SCAN": 493.14, "HSE06": 493.22, "PBEsol": 492.93}, "shifts": [{"from": "free Sn(NMe2)4's Sn bonded to 4 N", "eV": {"r²SCAN": 1.66, "HSE06": 1.64, "PBEsol": 1.6}, "initial-state_part_in_r²SCAN_eV": 1.98, "final-state_part_in_r²SCAN_eV": -0.32}], "in_r²SCAN": {"bader_charge_without_and_with_the_hole_e": [1.98, 2.22], "species'_gain_of_bader_electrons_with_the_hole": 0.19, "correction_for_the_hole's_images_already_included_eV": 2.22}}, {"line": "N 1s", "atom": "N2", "which_is": "N in C4H13N2Sn, bonded to 2 C and Sn", "atoms_like_it_with_itself": 2, "bond_lengths_ang": {"C": [1.46, 1.47], "Sn": [2.04]}, "hydrogen_bonds": ["accepted from O, 1.90 Å from the H"], "height_over_the_clean_face's_outermost_heavy_atom_ang": 1.7, "binding_energy_eV": {"r²SCAN": 404.49, "HSE06": 404.58, "PBEsol": 404.66}, "shifts": [{"from": "free Sn(NMe2)4's N bonded to 2 C and Sn", "eV": {"r²SCAN": 1.11, "HSE06": 1.14, "PBEsol": 1.11}, "initial-state_part_in_r²SCAN_eV": 1.69, "final-state_part_in_r²SCAN_eV": -0.58}], "in_r²SCAN": {"bader_charge_without_and_with_the_hole_e": [-1.22, -1.17], "species'_gain_of_bader_electrons_with_the_hole": 0.14, "range_of_the_like_atoms'_initial-state_shifts_from_this_one_eV": [0.0, 0.21], "correction_for_the_hole's_images_already_included_eV": 2.24}}, {"line": "C 1s", "atom": "C3", "which_is": "C in C4H13N2Sn, bonded to 3 H and N", "atoms_like_it_with_itself": 4, "bond_lengths_ang": {"H": [1.09, 1.1, 1.1], "N": [1.47]}, "height_over_the_clean_face's_outermost_heavy_atom_ang": 2.0, "binding_energy_eV": {"r²SCAN": 291.61, "HSE06": 291.65, "PBEsol": 291.56}, "shifts": [{"from": "free Sn(NMe2)4's C bonded to 3 H and N", "eV": {"r²SCAN": 0.65, "HSE06": 0.67, "PBEsol": 0.62}, "initial-state_part_in_r²SCAN_eV": 1.18, "final-state_part_in_r²SCAN_eV": -0.53}], "in_r²SCAN": {"bader_charge_without_and_with_the_hole_e": [0.33, -0.78], "species'_gain_of_bader_electrons_with_the_hole": 0.09, "range_of_the_like_atoms'_initial-state_shifts_from_this_one_eV": [-0.16, 0.3], "correction_for_the_hole's_images_already_included_eV": 2.26}}, {"line": "O 1s", "atom": "O4", "which_is": "surface O bonded to Si, and to Sn of the species", "atoms_like_it_with_itself": 1, "bond_lengths_ang": {"Si": [1.6], "species Sn": [1.95]}, "height_over_the_clean_face's_outermost_heavy_atom_ang": -0.4, "binding_energy_eV": {"r²SCAN": 537.12, "HSE06": 537.08, "PBEsol": 537.13}, "shifts": [{"from": "the substrate's own line", "eV": {"r²SCAN": -0.85, "HSE06": -0.87, "PBEsol": -0.81}, "initial-state_part_in_r²SCAN_eV": -0.29, "final-state_part_in_r²SCAN_eV": -0.56}], "in_r²SCAN": {"bader_charge_without_and_with_the_hole_e": [-1.49, -0.84], "correction_for_the_hole's_images_already_included_eV": 2.09}}], "agreement_of_the_functionals": {"shifts_whose_sign_they_agree_on": 4, "shifts_whose_sign_they_disagree_on": 0, "their_mean_span": "0.05 eV, or 5% of the shifts' mean size"}, "clean_face's_top_atoms'_binding_energies_in_r²SCAN_eV": ["O bonded to H and Si, 0.3 Å deep: 538.52", "O bonded to 2 Si, 1.3 Å deep: 538.13", "O bonded to 2 Si, 1.9 Å deep: 538.04", "O bonded to 2 Si, 2.9 Å deep: 537.98"], "structure": {"about": "In Å, with z along the outward normal. The atoms with lines are numbered, and the rest of the species and the slab's nearest atoms follow.", "cell_ang": [[12.857, 0.0, 0.0], [-2.052, 12.692, 0.0], [0.0, 0.0, 23.0]], "atoms": ["Sn1 0.00 0.00 0.00", "N2 1.61 -1.26 0.11", "C3 1.75 2.47 0.45", "O4 -0.35 -0.01 -1.92", "C -0.45 2.56 1.44", "N 0.37 1.97 0.39", "H -1.48 2.20 1.38", "H -0.48 3.65 1.31", "H -0.07 2.35 2.45", "H 2.19 2.34 1.45", "H 2.38 1.97 -0.28", "H 1.75 3.54 0.22", "C 2.52 -1.07 1.24", "C 1.16 -2.65 0.03", "H 2.86 -0.04 1.29", "H 2.08 -1.35 2.21", "H 3.40 -1.70 1.08", "H 2.02 -3.30 -0.15", "H 0.48 -2.79 -0.81", "H 0.65 -2.99 0.95", "H -1.46 -0.48 0.77", "Si -0.43 -0.74 -3.34", "H -0.25 2.83 -0.93", "H 2.76 -0.45 -1.17", "O 3.40 0.24 -1.44", "O 3.63 -3.30 -1.83", "O 0.16 0.30 -4.45", "O 0.43 -2.11 -3.37", "O -1.93 -1.19 -3.72", "O -0.76 3.49 -1.49", "O -0.71 -4.48 -2.86", "H 4.55 -3.12 -1.59", "O 2.12 1.70 -3.27", "Si 3.48 0.89 -2.91", "Si 0.34 -3.67 -3.79", "Si 0.95 1.71 -4.40", "O 1.82 -4.27 -3.53", "H -2.82 3.17 -1.62", "O -3.25 1.03 -3.45", "Si 3.38 -3.91 -3.32", "O 4.72 1.93 -2.87", "O 1.00 5.05 -2.85"]}, "run_times": ["the ground state of a slab in VASP, in PBEsol and then r²SCAN and then HSE06, with its answer to a field (131 atoms): 1,344 s on 16 vCPUs (AMD EPYC).", "a core hole of a slab in VASP, in PBEsol and then r²SCAN and then HSE06, 4 runs (131 atoms): 634 to 798 s each on 16 vCPUs (AMD EPYC, Intel Xeon)."]}